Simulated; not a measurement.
{"formula": "C16H14CdO7", "space_group": "P-1", "property": "relaxed structure and formation energy", "method": {"name": "r²SCAN+rVV10", "program": "dft", "known_error": "On molecular and organic crystals with hydrogen in our tests, none with a Hubbard U, it put 14 formation energies 0.1 eV per atom below their measured enthalpies, and made volumes 5% too small, on average. Its competing phases and elements may have used any of our builds. Put on one zero, their energies agreed within 0.13 meV per atom in nine of ten, but about one magnetic run in fifty ended in another state."}, "notes": ["DFT took every step of the relaxation. No distortion of lower symmetry was looked for, except any that an order of spins or orbitals brings, so the crystal may be unstable against one.", "The hull is built from a list of measured and predicted phases of these elements, in the same method. Most of those were relaxed by a learned potential and then loosely by DFT, which in a few left the potential's cell as it was.", "The formation energy leaves out zero-point energy, which matters with so much hydrogen.", "An organic compound can lie far above the hull and still keep, since its bonds change only over high barriers.", "The groups are judged by their atoms' distances, and leave out bonds to metals.", "A label such as H1 counts that element's sites, in the structure's order.", "The formation energy is relative to hcp Cd, H₂ molecules, graphite and O₂ molecules.", "Our list of phases has no other structure of this formula, so none was compared.", "The gap in r²SCAN+rVV10 is typically 20 to 30% too narrow, by our tests."], "caution": "Some of these results are doubtful; see the notes after them.", "values": {"formation_energy_eV_per_atom": -0.41, "energy_above_hull_meV_per_atom": 185, "cohesive_energy_eV_per_atom": 5.08, "band_gap_eV": 3.01, "gap_is_direct": false, "least_direct_gap_eV": 3.04, "density_g_per_cm3": 2.11, "volume_Å3_per_atom": 8.93, "magnetic_order": "none", "covalent_groups_of_non_metals_per_formula_unit": {"C16H12O6": 1, "H2O": 1}, "dimensions_of_bonding": 3, "is_polar": false, "nearest_neighbours_Å": {"H–O": 0.98, "H–C": 1.08, "C–O": 1.25, "C–C": 1.38, "Cd–O": 2.21}, "neighbours": {"Cd": "7 O at 2.21 to 2.64 Å", "H1, H2, H3, H4, H5, H6, H8, H9, H10, H11, H13 and H14": "1 C at 1.08 to 1.10 Å", "H7 and H12": "1 O at 0.98 Å, facing 1 O at 1.69 Å (O–H···O 168 to 169°)", "C1 and C13": "2 H at 1.09 to 1.10 Å (109° apart), 1 O at 1.41 to 1.43 Å and 1 C at 1.51 to 1.52 Å (O–C–C 110 to 111°)", "C2, C4, C6, C7, C8, C12, C14 and C16": "1 H at 1.08 Å and 2 C at 1.38 to 1.41 Å (C–C–C 120 to 123°)", "C3 and C15": "3 C at 1.40 to 1.48 Å", "C5 and C11": "2 O at 1.25 to 1.27 Å (126 to 127° apart) and 1 C at 1.51 to 1.52 Å", "C9 and C10": "1 O at 1.35 to 1.37 Å and 2 C at 1.39 to 1.40 Å", "O1": "1 C at 1.25 Å and 1 Cd at 2.34 Å (C–O–Cd 132°)", "O2": "1 C at 1.27 Å and 2 Cd at 2.21 and 2.59 Å", "O3": "2 C at 1.35 and 1.41 Å (118° apart)", "O4": "2 H at 0.98 Å (106° apart) and 1 Cd at 2.21 Å", "O5": "1 C at 1.25 Å", "O6": "2 C at 1.37 and 1.43 Å (119° apart) and 1 Cd at 2.64 Å", "O7": "1 C at 1.27 Å and 2 Cd at 2.33 Å"}, "shortest_distances_of_other_pairs_Å": {"Cd–Cd": 3.28}, "lowest_mixture_of_other_formulas": [{"formula": "C", "share_of_atoms": 0.408}, {"formula": "H2O", "space_group": "R-3", "share_of_atoms": 0.395, "formation_energy_eV_per_atom": -1.067, "structure_is_from": "the Materials Project"}, {"formula": "Cd(OH)2", "space_group": "Cm", "share_of_atoms": 0.132, "formation_energy_eV_per_atom": -1.19, "structure_is_from": "the Materials Project"}, {"formula": "CH4", "space_group": "I-43m", "share_of_atoms": 0.066, "formation_energy_eV_per_atom": -0.258, "structure_is_from": "the Materials Project"}], "energy_above_that_mixture_meV_per_atom": 185}, "structure": {"cell": {"a": 5.899, "b": 7.785, "c": 15.044, "alpha": 80.28, "beta": 91.68, "gamma": 85.95}, "sites": [["Cd", "2i", 0.2184, 0.0839, 0.0415], ["H", "2i", -0.0205, 0.568, 0.8399], ["H", "2i", -0.0079, 0.6099, 0.6566], ["H", "2i", 0.0176, 0.938, 0.2396], ["H", "2i", 0.1517, 0.5347, 0.2433], ["H", "2i", 0.1698, 0.1207, 0.6176], ["H", "2i", 0.1523, 0.6625, 0.5106], ["H", "2i", 0.2848, 0.4476, 0.032], ["H", "2i", 0.3193, 0.1675, 0.5015], ["H", "2i", 0.2844, 0.7104, 0.3941], ["H", "2i", 0.3189, 0.8438, 0.7427], ["H", "2i", 0.4551, 0.6609, 0.8166], ["H", "2i", 0.408, 0.3633, -0.0431], ["H", "2i", 0.4561, 0.7716, 0.2469], ["H", "2i", 0.4952, 0.2333, 0.3593], ["C", "2i", -0.0367, 0.4431, 0.8168], ["C", "2i", 0.0245, 0.0422, 0.6209], ["C", "2i", 0.0558, 0.0187, 0.4562], ["C", "2i", 0.0794, 0.9912, 0.2971], ["C", "2i", 0.1527, 0.6807, 0.114], ["C", "2i", 0.1488, 0.5363, 0.6465], ["C", "2i", 0.2471, 0.1159, 0.4454], ["C", "2i", 0.2435, 0.5672, 0.5624], ["C", "2i", 0.2574, 0.4129, 0.7153], ["C", "2i", 0.2677, 0.0908, 0.2883], ["C", "2i", 0.2963, 0.863, 0.8807], ["C", "2i", 0.3513, 0.1537, 0.3632], ["C", "2i", 0.4269, 0.8038, 0.8039], ["C", "2i", 0.4435, 0.6396, 0.3844], ["C", "2i", 0.4495, 0.482, 0.5445], ["C", "2i", 0.4627, 0.3252, 0.6991], ["O", "2i", 0.1028, 0.8102, 0.8906], ["O", "2i", 0.0693, 0.8374, 0.0951], ["O", "2i", 0.1782, 0.3676, 0.7988], ["O", "2i", 0.2692, 0.3618, -0.0086], ["O", "2i", 0.3306, 0.6176, 0.0849], ["O", "2i", 0.3611, 0.1177, 0.2049], ["O", "2i", 0.3907, 0.9623, 0.9268]], "relaxed_in": "r²SCAN+rVV10", "before_relaxation": {"source": "a measured one from the Crystallography Open Database", "space_group": "P-1", "cell": {"a": 6.108, "b": 7.877, "c": 15.452, "alpha": 77.89, "beta": 87.07, "gamma": 88.39}, "sites": [["Cd", "2i", 0.2414, 0.044, 0.0594], ["H", "2i", 0.0333, 0.5653, 0.8737], ["H", "2i", 0.0365, 0.6013, 0.6618], ["H", "2i", 0.0437, 0.9204, 0.2608], ["H", "2i", 0.0626, 0.4439, 0.2174], ["H", "2i", 0.1393, 0.122, 0.6029], ["H", "2i", 0.1816, 0.6298, 0.5194], ["H", "2i", 0.275, 0.3919, 0.0385], ["H", "2i", 0.2965, 0.1655, 0.4806], ["H", "2i", 0.318, 0.6725, 0.3948], ["H", "2i", 0.325, 0.8912, 0.7522], ["H", "2i", 0.4085, 0.7223, 0.816], ["H", "2i", 0.4419, 0.3159, 0.0079], ["H", "2i", 0.4639, 0.7119, 0.2532], ["H", "2i", 0.4744, 0.2131, 0.3426], ["C", "2i", 0.006, 0.4882, 0.8342], ["C", "2i", 0.014, 0.0549, 0.6127], ["C", "2i", 0.0571, 0.0153, 0.4552], ["C", "2i", 0.0947, 0.9709, 0.3051], ["C", "2i", 0.1455, 0.6491, 0.1201], ["C", "2i", 0.1675, 0.5446, 0.6511], ["C", "2i", 0.2429, 0.1158, 0.4366], ["C", "2i", 0.2573, 0.5627, 0.5656], ["C", "2i", 0.2728, 0.4429, 0.7194], ["C", "2i", 0.2777, 0.071, 0.289], ["C", "2i", 0.2804, 0.9033, 0.8829], ["C", "2i", 0.3511, 0.1439, 0.3537], ["C", "2i", 0.4025, 0.8481, 0.8059], ["C", "2i", 0.4493, 0.616, 0.3842], ["C", "2i", 0.4518, 0.4867, 0.5462], ["C", "2i", 0.4641, 0.3605, 0.7011], ["O", "2i", 0.086, 0.8557, 0.8959], ["O", "2i", 0.103, 0.8007, 0.1261], ["O", "2i", 0.2093, 0.4183, 0.8071], ["O", "2i", 0.3031, 0.3199, 0.0052], ["O", "2i", 0.3086, 0.5966, 0.0811], ["O", "2i", 0.3802, 0.0866, 0.2051], ["O", "2i", 0.3808, 0.9869, 0.9295]]}}, "measured": ["The calculation began from the structure of COD 7238159 (Ji et al., CrystEngComm, 2010, doi:10.1039/b926324a)."], "notes_on_the_results": {"notes": ["The crystal's relaxation moved far from the starting structure.", "Its volume ends 7% smaller than in the measured structure from which it began.", "Through its 7 O, Cd shares edges with 2 Cd. That count leaves out C.", "Started from a learned potential's guess instead, DFT ends with 66 of the 76 atoms over 0.15 Å from the places that are given, by up to 1.71 Å for H, in a cell that is strained by up to 13%. That is 95 meV higher for all 76 atoms together, though on another k-mesh.", "No moments survive from a start with parallel spins.", "The band gap is indirect, from the zone-boundary point k = (0.5, 0.5, 0.5) to a point near k = (0.12, 0.03, 0.13). The least direct gap lies at the zone-boundary point k = (0.5, 0.5, 0.5). Here k is in the reciprocal axes of the conventional cell."]}, "run_times": {"relaxation_and_ground_state": ["The learned potential PET-MAD, first guess at the structure, which DFT may not use (76 atoms): 63 s on 4 vCPUs (AMD EPYC).", "r²SCAN+rVV10 single point, 4 runs (76 atoms): from 20 s (18 k-points, spin-polarised) to 28 s (60 k-points) on 16 vCPUs (AMD EPYC), summing to 94 s.", "r²SCAN+rVV10 relaxation, 4 runs (76 atoms): from 9 s (12 k-points, 2 steps) to 50 s (18 k-points, 14 steps) on 16 vCPUs (AMD EPYC), summing to 2.0 min.", "r²SCAN+rVV10 single point with band energies, 2 runs (76 atoms, 18 k-points): 24 s (bands at 61 k-points) and 38 s (bands at 70 k-points) on 16 vCPUs (AMD EPYC).", "Together these used 78 vCPU-minutes."]}}